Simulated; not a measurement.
{"material": "amorphous SiO₂/largely crystalline HfO₂ with an oxide layer of 50% Gd and 50% Y", "family": "dipole layers between amorphous silica and largely crystalline hafnia", "design": {"dopant": "Y", "codopant": "Gd", "share": 50}, "added_cations_1e14_per_cm2": {"Gd": 3.63, "Y": 3.63}, "method": "Learned potentials made this structure. NEP89 quenched the two films, and PET-MAD relaxed them, and then, with every mass set to 25 u, melted the middle of the stack at 5000 K, held it at 3200 K for 4.5 ps, cooled it to 1400 K in 9 ps and then to 100 K, and relaxed it. r²SCAN in VASP at 420 eV (PAW, Γ point, dipole correction) then relaxed it for up to 12 steps, towards 0.12 eV/Å. Atoms tagged 0 stayed where the potentials put them, and those tagged 2 moved as one body. A threshold shift is the vacuum step of a blank, which is the same stack with a layer of HfO₂, less this stack's. The learned potential is poor for open 4f shells, so it melted Y in place of Gd, and only the DFT relaxation tells the two apart. There Gd is trivalent, with its 4f electrons held in the core, so their levels are left out of the gap. Our DFT code has no PAW file of Eu, Gd or Yb with 4f in the core, so VASP calculated these cells. The undoped ones are our DFT code's.", "check_against_measurements": "This method missed its check: for six elements, differences between mean shifts were 0.32 V off, where 0.25 was allowed and predicting no change gives 0.44. That supports a large change's direction, and not its size. The other quantities are unchecked. Measured with Gd alone, in other stacks: about −0.35 V from a cap of unknown dose, though +0.11 V without the gate's silicon overlayer (Caraveo-Frescas et al., Applied Physics Letters, 2012). Measured with Y alone, in other stacks: −0.14 V for 0.1 nm of its oxide, and −0.22 V for 0.7 nm (Zheng et al., IEEE Transactions on Electron Devices, 2022).", "limits": "There is no silicon channel, gate metal or fixed charge, and the layer was put at the interface by hand. The potentials have no explicit long-range electrostatics. PET-MAD's energies favour large dipoles more than r²SCAN's do, so it probably exaggerates differences between layers. The slab's free faces can set its gap. The melt's height is fixed by an assumed volume for each oxide, which the added thickness mostly repeats.", "note": "This is one small glass. Its step scatters from glass to glass by 0.6 to 1.2 V, depending on the layer, so only the mean of many is a prediction. A state's shares are of its weight inside VASP's PAW spheres, and another division would give other shares.", "zero_of_the_shifts": "The blank only adds HfO₂ to HfO₂, which should shift nothing, yet its vacuum step lies 0.26 ± 0.05 V from that of the stack with no layer, for an unknown cause. So the zero of these shifts is unsure by about that much, and those from the blank were mostly more negative than the measured ones.", "threshold_shift_of_all_cells_V": {"mean": -0.5, "standard_error": 0.072, "cells": 128, "mean_from_the_stack_with_no_layer": -0.236}, "r2SCAN": {"vacuum_step_hafnia_less_silica_eV": -0.786, "slab_gap_eV": 4.401, "highest_filled_state_shares": {"O": 0.93, "Si": 0.0, "Hf": 0.07, "Y": 0.0, "Gd": 0.0}, "lowest_empty_state_shares": {"O": 0.14, "Si": 0.0, "Hf": 0.83, "Y": 0.01, "Gd": 0.02}, "threshold_shift_V": -0.858, "largest_force_left_eV_per_angstrom": 0.191, "dopants": {"Gd": {"effective_coordination_number": 4.9, "oxygen_bond_angstrom": 2.281, "share_of_its_oxygens_on_Si": 0.26, "share_of_its_oxygens_on_Hf": 0.63}, "Y": {"effective_coordination_number": 5.94, "oxygen_bond_angstrom": 2.312, "share_of_its_oxygens_on_Si": 0.29, "share_of_its_oxygens_on_Hf": 0.62}}, "Si_O_Si_bridges": 45, "oxygens_on_one_Si": 6, "O_O_bonds": 0}, "structure_from_the_learned_potentials": {"cell_angstrom": [10.5, 10.5, 29.0], "elements": "O Si Si O O Si Si O O Si O O Si O O O O O Si O O O O O O O O O Si O O Si O O O Si Si O O O Si O O O Si O O Si O O Si Si Si O Si O O O O Si O O Si Si Si O Si Si O O O O O O Hf O Hf Hf O O O O Hf Hf O Hf O O O O O O Hf Hf O O Hf Hf O O Hf O O Hf Hf O O O O Hf Hf O O Hf O O Hf O O O O O Hf O O Hf O Hf O Hf O O O O Hf O O O Hf O O O O Hf Y Gd O O Gd O Y Gd O O Y O O Gd O O Y O O O", "tags": "01110100000101101000111101010101000000001111011110100011100101011101100111221122212122111222121122112212222111121121112212121211122222121122112111111111111111111111", "positions_angstrom": [[0.079, 10.281, 7.629], [8.638, 3.84, 11.144], [6.654, 5.74, 10.655], [3.624, 2.658, 11.508], [1.404, 2.57, 7.425], [6.75, 3.357, 9.054], [5.028, 10.358, 6.993], [2.867, 2.865, 5.315], [10.083, 4.404, 7.649], [9.795, 4.608, 6.037], [2.537, 8.238, 8.397], [8.278, 3.336, 9.652], [1.362, 2.436, 5.804], [8.774, 8.213, 11.868], [4.616, 0.336, 11.008], [9.0, 10.304, 5.47], [7.483, 6.968, 10.032], [5.268, 10.115, 8.572], [1.043, 3.939, 8.225], [8.203, 4.44, 5.686], [8.849, 9.101, 9.237], [5.384, 6.24, 11.533], [1.032, 1.901, 11.754], [1.111, 8.646, 10.478], [4.459, 1.349, 6.69], [9.74, 0.288, 12.872], [0.972, 0.906, 5.413], [4.46, 8.286, 10.193], [0.024, 10.211, 5.992], [9.871, 4.851, 11.313], [4.045, 9.175, 6.46], [5.047, 1.867, 11.328], [6.815, 3.069, 7.469], [0.403, 8.743, 5.47], [2.076, 5.134, 7.83], [9.358, 0.05, 8.681], [3.682, 5.298, 8.052], [0.218, 3.483, 5.277], [10.279, 6.094, 5.588], [7.656, 1.917, 5.35], [4.099, 6.838, 10.758], [1.078, 6.264, 9.984], [7.403, 4.726, 11.697], [2.376, 2.61, 13.908], [0.621, 7.326, 6.21], [3.735, 5.705, 9.647], [5.909, 2.026, 12.669], [5.27, 9.679, 10.117], [6.758, 9.449, 10.683], [2.228, 7.192, 6.0], [1.761, 8.373, 11.989], [4.264, 2.882, 6.161], [7.805, 0.562, 6.215], [8.265, 0.832, 7.76], [10.065, 1.244, 11.623], [5.815, 2.387, 9.957], [6.238, 4.878, 9.334], [6.435, 10.212, 6.211], [4.238, 3.925, 7.418], [0.882, 4.908, 10.803], [4.31, 6.599, 7.299], [1.085, 3.663, 9.787], [3.308, 7.849, 7.009], [2.247, 2.795, 12.317], [1.167, 7.676, 9.127], [9.796, 0.839, 10.062], [7.058, 3.302, 5.898], [8.022, 8.443, 10.494], [2.901, 7.075, 11.851], [5.545, 3.432, 5.282], [0.199, 7.421, 7.795], [8.948, 2.478, 11.996], [4.385, 5.662, 17.53], [2.534, 3.254, 16.667], [4.173, 3.833, 22.197], [0.291, 3.836, 23.672], [5.683, 9.017, 19.59], [6.058, 9.526, 15.542], [5.588, 5.588, 21.715], [3.059, 5.582, 21.909], [2.733, 0.331, 23.72], [9.768, 2.024, 17.808], [6.837, 2.082, 23.298], [0.296, 5.437, 19.609], [8.31, 5.583, 21.91], [6.838, 9.081, 23.298], [4.397, 2.188, 17.895], [7.141, 0.077, 16.859], [0.888, 4.98, 15.148], [7.982, 7.331, 23.722], [5.542, 3.836, 23.67], [5.586, 2.086, 21.712], [3.325, 4.046, 18.334], [1.588, 9.08, 23.299], [7.213, 2.473, 18.415], [9.622, 3.867, 20.081], [1.588, 5.582, 23.3], [4.174, 7.333, 22.199], [1.893, 5.893, 18.308], [7.057, 7.801, 18.902], [1.587, 2.082, 23.298], [0.292, 0.335, 23.671], [6.86, 0.213, 19.672], [9.425, 3.833, 22.198], [9.424, 7.334, 22.198], [0.291, 7.337, 23.674], [0.337, 2.086, 21.714], [9.581, 0.417, 20.087], [1.481, 0.578, 19.288], [8.309, 7.286, 17.448], [3.383, 7.38, 18.148], [3.06, 9.082, 21.91], [6.489, 2.837, 15.501], [7.904, 3.389, 16.735], [7.983, 0.331, 23.72], [4.259, 4.818, 14.581], [8.308, 0.516, 18.326], [4.436, 3.654, 20.009], [2.732, 7.329, 23.722], [3.059, 2.084, 21.909], [4.491, 0.343, 15.339], [8.309, 9.083, 21.91], [0.688, 6.388, 16.443], [2.734, 3.832, 23.723], [10.11, 7.333, 20.056], [9.423, 0.333, 22.196], [4.355, 0.316, 19.958], [5.575, 1.973, 19.559], [7.411, 10.004, 14.175], [4.173, 0.333, 22.197], [5.541, 0.337, 23.67], [0.339, 5.587, 21.715], [8.31, 2.084, 21.908], [5.541, 7.336, 23.673], [0.299, 9.226, 19.53], [0.338, 9.086, 21.714], [9.752, 7.59, 15.812], [1.782, 0.418, 16.038], [6.838, 5.582, 23.299], [5.588, 9.086, 21.715], [4.199, 7.547, 19.962], [9.788, 5.799, 17.877], [7.984, 3.832, 23.722], [0.29, 2.15, 19.596], [7.701, 1.644, 13.853], [5.571, 6.131, 15.695], [4.718, 8.08, 14.85], [9.14, 2.689, 15.268], [0.829, 2.399, 15.657], [1.833, 4.455, 12.081], [3.078, 0.283, 17.882], [9.317, 8.766, 13.782], [2.482, 9.631, 12.642], [7.452, 5.321, 16.759], [4.289, 2.608, 15.27], [0.863, 7.723, 13.193], [1.851, 8.66, 18.404], [2.872, 9.4, 14.753], [9.344, 9.185, 18.121], [1.62, 3.668, 19.414], [2.498, 5.806, 13.926], [7.06, 7.799, 16.011], [2.376, 7.331, 15.899], [4.598, 9.016, 17.74]]}, "structure_after_r2SCAN": {"cell_angstrom": [10.5, 10.5, 29.0], "elements": "O Si Si O O Si Si O O Si O O Si O O O O O Si O O O O O O O O O Si O O Si O O O Si Si O O O Si O O O Si O O Si O O Si Si Si O Si O O O O Si O O Si Si Si O Si Si O O O O O O Hf O Hf Hf O O O O Hf Hf O Hf O O O O O O Hf Hf O O Hf Hf O O Hf O O Hf Hf O O O O Hf Hf O O Hf O O Hf O O O O O Hf O O Hf O Hf O Hf O O O O Hf O O O Hf O O O O Hf Y Gd O O Gd O Y Gd O O Y O O Gd O O Y O O O", "tags": "01110100000101101000111101010101000000001111011110100011100101011101100111221122212122111222121122112212222111121121112212121211122222121122112111111111111111111111", "positions_angstrom": [[0.079, 10.281, 7.629], [8.635, 3.909, 11.144], [6.609, 5.763, 10.626], [3.576, 2.65, 11.168], [1.404, 2.57, 7.425], [6.786, 3.385, 9.049], [5.028, 10.358, 6.993], [2.867, 2.865, 5.315], [10.083, 4.404, 7.649], [9.795, 4.608, 6.037], [2.537, 8.238, 8.397], [8.32, 3.479, 9.616], [1.362, 2.436, 5.804], [8.892, 8.147, 11.743], [4.746, 0.348, 11.036], [9.0, 10.304, 5.47], [7.437, 6.972, 9.976], [5.268, 10.115, 8.572], [1.043, 3.939, 8.225], [8.203, 4.44, 5.686], [8.868, 9.07, 9.152], [5.337, 6.266, 11.507], [0.94, 2.027, 11.703], [0.997, 8.737, 10.352], [4.459, 1.349, 6.69], [9.733, 0.368, 12.876], [0.972, 0.906, 5.413], [4.557, 8.314, 10.123], [0.024, 10.211, 5.992], [9.884, 4.882, 11.383], [4.045, 9.175, 6.46], [5.039, 1.916, 11.295], [6.815, 3.069, 7.469], [0.403, 8.743, 5.47], [2.076, 5.134, 7.83], [9.358, 0.05, 8.681], [3.682, 5.298, 8.052], [0.218, 3.483, 5.277], [10.279, 6.094, 5.588], [7.656, 1.917, 5.35], [4.097, 6.91, 10.681], [1.042, 6.313, 9.974], [7.386, 4.788, 11.683], [2.555, 2.557, 13.641], [0.621, 7.326, 6.21], [3.714, 5.736, 9.629], [5.698, 2.187, 12.739], [5.359, 9.706, 10.113], [6.854, 9.468, 10.631], [2.228, 7.192, 6.0], [1.723, 8.568, 11.817], [4.264, 2.882, 6.161], [7.805, 0.562, 6.215], [8.265, 0.832, 7.76], [10.001, 1.308, 11.605], [5.95, 2.376, 9.994], [6.181, 4.874, 9.324], [6.435, 10.212, 6.211], [4.238, 3.925, 7.418], [0.86, 4.958, 10.783], [4.31, 6.599, 7.299], [1.012, 3.696, 9.779], [3.308, 7.849, 7.009], [2.28, 2.837, 12.098], [1.142, 7.703, 9.095], [9.747, 0.846, 10.058], [7.058, 3.302, 5.898], [8.067, 8.417, 10.421], [2.858, 7.244, 11.688], [5.545, 3.432, 5.282], [0.199, 7.421, 7.795], [8.847, 2.502, 11.932], [4.453, 5.73, 17.045], [2.556, 3.195, 16.337], [4.222, 3.938, 21.632], [0.34, 3.94, 23.106], [5.742, 9.094, 19.076], [6.028, 9.544, 15.127], [5.637, 5.692, 21.149], [3.108, 5.687, 21.344], [2.782, 0.436, 23.154], [9.868, 2.171, 17.292], [6.885, 2.187, 22.732], [0.397, 5.485, 19.116], [8.359, 5.688, 21.344], [6.886, 9.186, 22.732], [4.568, 2.319, 17.383], [7.464, 0.47, 15.976], [1.055, 5.03, 14.74], [8.031, 7.436, 23.156], [5.591, 3.94, 23.104], [5.635, 2.19, 21.146], [3.398, 4.141, 17.867], [1.637, 9.185, 22.733], [7.367, 2.616, 18.002], [9.696, 3.946, 19.55], [1.636, 5.686, 22.734], [4.223, 7.438, 21.633], [1.996, 5.978, 17.862], [7.166, 7.927, 18.466], [1.636, 2.187, 22.732], [0.34, 0.44, 23.105], [6.881, 0.277, 18.877], [9.474, 3.938, 21.632], [9.472, 7.439, 21.632], [0.34, 7.442, 23.108], [0.386, 2.191, 21.148], [9.616, 0.546, 19.518], [1.536, 0.669, 18.758], [8.466, 7.338, 17.101], [3.467, 7.474, 17.612], [3.109, 9.186, 21.344], [6.6, 3.246, 15.278], [8.129, 3.655, 16.451], [8.032, 0.436, 23.154], [4.345, 4.849, 14.23], [8.414, 0.665, 17.683], [4.509, 3.744, 19.489], [2.781, 7.434, 23.156], [3.108, 2.189, 21.343], [4.479, 0.388, 15.13], [8.358, 9.188, 21.344], [0.809, 6.377, 16.061], [2.782, 3.937, 23.157], [10.116, 7.425, 19.396], [9.472, 0.438, 21.631], [4.441, 0.428, 19.431], [5.686, 2.081, 19.029], [7.146, 10.004, 13.599], [4.221, 0.438, 21.631], [5.59, 0.442, 23.105], [0.387, 5.692, 21.149], [8.358, 2.189, 21.342], [5.59, 7.441, 23.107], [0.361, 9.353, 18.97], [0.387, 9.191, 21.148], [9.894, 7.604, 15.546], [1.729, 0.415, 15.67], [6.887, 5.686, 22.733], [5.637, 9.191, 21.149], [4.266, 7.638, 19.432], [9.89, 5.65, 17.372], [8.032, 3.936, 23.156], [0.377, 2.244, 19.08], [7.635, 1.675, 13.87], [5.774, 6.128, 15.268], [4.801, 8.083, 14.47], [9.183, 2.951, 14.89], [0.86, 2.415, 15.224], [1.922, 4.512, 11.951], [3.196, 0.426, 17.379], [9.142, 8.827, 13.727], [2.492, 9.87, 12.288], [7.548, 5.558, 16.505], [4.457, 2.697, 14.897], [0.941, 8.009, 13.123], [1.95, 8.744, 17.938], [2.784, 9.472, 14.411], [9.416, 9.363, 17.557], [1.702, 3.769, 18.964], [2.693, 5.974, 13.663], [7.312, 8.007, 15.595], [2.491, 7.369, 15.558], [4.742, 9.08, 17.224]]}, "run_times": ["melt and quench of 2 cells with the learned potential PET-MAD, 64 runs (164 atoms): 1,919 to 4,267 s each on 4 vCPUs (AMD EPYC, Intel Xeon).", "r²SCAN relaxation in VASP, 128 runs (164 atoms): 941 to 3,904 s each on 16 vCPUs (AMD EPYC, Intel Xeon).", "HSE06 single point in VASP, 4 runs (164 atoms): 1,253 to 2,311 s each on 16 vCPUs (AMD EPYC, Intel Xeon)."]}